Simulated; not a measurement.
{"formula": "K2NpPuBr8", "space_group": "P-1", "property": "relaxed structure and formation energy", "method": {"name": "r²SCAN+U (U = 1 eV on Np and 1 eV on Pu)", "program": "dft", "known_error": "On 18 oxides and halides of Np and Pu in our tests, each left out of the fit of its elements' energies, it missed measured formation enthalpies by 0.04 eV per atom on average, but, partly against estimated enthalpies, it put some halides 0.05 to 0.27 too low."}, "notes": ["A learned potential took the relaxation's first steps, and DFT finished it. No distortion of lower symmetry was looked for, except any that an order of spins or orbitals brings, so the crystal may be unstable against one.", "The values with spin–orbit coupling rest on a further run, with no atom moved and the spins started along c. All the others leave it out.", "The hull is built from a list of measured and predicted phases of these elements, in the same method. Most of those were relaxed by a learned potential and then loosely by DFT, which in a few left the potential's cell as it was.", "The energies of the metals with a U, and of O₂, F₂ and Cl₂, each have a shift that is fitted to measured formation enthalpies.", "In our tests on halides, partly against estimated enthalpies, the method favoured trivalent Np too much, by up to 0.25 eV per atom, which bears on the energy above the hull.", "The density takes Pu's mass number as 244.", "A label such as Br1 counts that element's sites, in the structure's order.", "The formation energy is relative to bcc K, Np's fitted energy, Pu's fitted energy and solid Br₂.", "Our list of phases has no other structure of this formula, so none was compared.", "The moments on neptunium and plutonium are the spins alone, without the orbital moment, which opposes the spin and is usually as large or larger. The real moments on neptunium and plutonium, and their order, may be quite different, or they may vanish. With five 5f electrons plutonium's real moment is about 1 μB at most, and with six it is zero, so a larger spin here doesn't mean a larger real moment.", "Neptunium and plutonium have no stable isotopes, so this crystal is radioactive.", "The formation energy isn't corrected for spin–orbit coupling.", "In our tests on NpO₂ and PuO₂, the gap in r²SCAN+U was 0.9 to 1.4 eV too narrow (against the measured gaps in McCleskey et al., J. Appl. Phys. 113, 013515, 2013).", "r²SCAN+U can choose the wrong magnetic order, or give one to a crystal that really has none."], "caution": "Some of these results are doubtful; see the notes after them.", "values": {"formation_energy_eV_per_atom": -1.956, "energy_above_hull_meV_per_atom": 61, "band_gap_eV": 1.49, "gap_is_direct": true, "least_direct_gap_eV": 1.49, "density_g_per_cm3": 4.22, "volume_Å3_per_atom": 39.26, "magnetic_order": "ferromagnetic", "kind_of_order_is_decided_in_this_method": false, "net_moment_μB_per_formula_unit": 9.0, "band_gap_with_spin_orbit_eV": 1.42, "dimensions_of_bonding": 3, "is_polar": false, "nearest_neighbours_Å": {"Pu–Br": 2.82, "Np–Br": 2.85, "K–Br": 3.2}, "neighbours": {"K": "6 Br (2 at 3.20, 2 at 3.21 and 2 at 3.39 Å) [KBr₆ octahedron]", "Np": "6 Br (2 at 2.85 and 4 at 2.96 Å) [NpBr₆ octahedron, angles 80 to 100°]", "Pu": "6 Br (2 at 2.82 and 4 at 2.95 Å) [PuBr₆ octahedron, angles 81 to 99°]", "Br1 and Br2": "1 Pu at 2.95 Å, 1 Np at 2.96 Å and 1 K at 3.39 Å", "Br3": "1 Np at 2.85 Å and 2 K at 3.20 Å", "Br4": "1 Pu at 2.82 Å and 2 K at 3.21 Å"}, "lowest_mixture_of_other_formulas": [{"formula": "K2PuBr5", "space_group": "Pnma", "share_of_atoms": 0.667, "formation_energy_eV_per_atom": -2.038, "structure_is_by_analogy": true}, {"formula": "NpBr3", "space_group": "P6_3/m", "share_of_atoms": 0.333, "formation_energy_eV_per_atom": -1.975, "structure_is_by_analogy": true}], "energy_above_that_mixture_meV_per_atom": 61}, "structure": {"cell": {"a": 6.945, "b": 7.515, "c": 9.033, "alpha": 90.27, "beta": 90.51, "gamma": 91.96}, "sites": [["K", "2i", 0.499, 0.4982, 0.2508], ["Np", "1a", 0, 0, 0], ["Pu", "1b", 0, 0, 0.5], ["Br", "2i", 0.2266, 0.8636, 0.2519], ["Br", "2i", 0.2296, 0.8678, 0.75], ["Br", "2i", 0.2314, 0.3204, 0.996], ["Br", "2i", 0.2291, 0.317, 0.4989]], "relaxed_in": "r²SCAN+U (U = 1 eV on Np and 1 eV on Pu)", "before_relaxation": {"source": "a calculated one from the Alexandria database", "space_group": "P-1", "cell": {"a": 7.163, "b": 7.556, "c": 8.973, "alpha": 90.11, "beta": 90.46, "gamma": 92.8}, "sites": [["K", "2i", 0.4996, 0.4994, 0.2506], ["Np", "1a", 0, 0, 0], ["Pu", "1b", 0, 0, 0.5], ["Br", "2i", 0.218, 0.8655, 0.2468], ["Br", "2i", 0.2179, 0.8653, 0.7555], ["Br", "2i", 0.2264, 0.3151, 0.9975], ["Br", "2i", 0.2323, 0.3153, 0.4984]]}}, "notes_on_the_results": {"notes": ["The lowest orders that were compared lie within 1 meV per magnetic atom of each other, so in this method the crystal would order only below about 10 K, if at all, unless other pairs of spins couple more strongly.", "Through its 6 Br, Np shares edges with 2 Pu. Through its 6 Br, Pu shares edges with 2 Np. That count leaves out K.", "The magnetic order is undecided, since the lowest states are too close to rank with confidence.", "Occupations of the f shells' natural orbitals, out of 1 for each spin, with U = 1 eV on Np and 1 eV on Pu: Np, majority 1.00 × 3, 0.99, 0.04 × 2, 0.01 and minority 0.04 × 2, 0.03, 0.01 × 3, 0.00; Pu, majority 1.00 × 3, 0.99 × 2, 0.09, 0.06 and minority 0.05, 0.04, 0.03, 0.01 × 3, 0.00. These 5f orbitals are found without spin–orbit coupling, which would mix them, so the real states are combinations of them.", "The electrons with a U may settle in several states, and this is the lowest that a search found in this cell. An order of f orbitals can distort a crystal far more here than it really does.", "The band gap is direct, at Γ. Both edges of the gap belong to the majority spin. The conduction bands are as low at the zone-boundary point k = (0.5, 0, 0), to within 0.01 eV. Here k is in the reciprocal axes of the conventional cell."]}, "run_times": {"relaxation_and_ground_state": ["The learned potential PET-OMat, first guess at the structure, which DFT may not use (12 atoms): 7 s on 4 vCPUs (AMD EPYC).", "r²SCAN+U single point, 11 runs (12 atoms, spin-polarised): from 34 s (12 k-points, light settings) to 10 min (24 k-points) on 4 vCPUs (Intel Xeon), summing to 20 min.", "r²SCAN+U single point, 10 runs (24 atoms, spin-polarised, light settings): from 17 s to 50 s (both of those: 8 k-points) on 16 vCPUs (Intel Xeon), summing to 5.0 min.", "r²SCAN+U search for the lowest filling of the orbitals, 2 runs (12 atoms, 8 k-points, spin-polarised, light settings): 2.1 to 6.5 min each on 4 vCPUs (Intel Xeon).", "r²SCAN+U relaxation, 4 runs (spin-polarised): from 4.9 min (12 atoms, 96 k-points, 2 steps) to 9.2 min (12 atoms, 24 k-points, 18 steps) on 16 vCPUs (Intel Xeon), summing to 27 min.", "r²SCAN+U relaxation (12 atoms, 96 k-points, spin-polarised, 2 steps): 5.0 min on 32 vCPUs (Intel Xeon).", "r²SCAN+U relaxation, with its SCF unconverged (12 atoms, 96 k-points, spin-polarised, 1 step): 6.9 min on 16 vCPUs (Intel Xeon).", "r²SCAN+U single point with band energies, 3 runs (12 atoms, spin-polarised): from 30 s (18 k-points, bands at 18 k-points) to 78 s (96 k-points, bands at 29 k-points) on 16 vCPUs, summing to 2.6 min.", "r²SCAN+U+SOC single point with band energies (12 atoms, 18 k-points, bands at 18 k-points): 5.6 min on 16 vCPUs (Intel Xeon).", "Together these used 17 vCPU-hours."]}}